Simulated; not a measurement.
{"formula": "La3P2", "space_group": "P-3m1", "property": "electric field gradients and quadrupole couplings", "method": {"name": "r²SCAN+rVV10", "program": "dft", "known_error": "These runs use the DFT code's usual PAW data, as the ground state did."}, "notes": ["The gradients are for atoms at rest. Vzz is the tensor's principal value of largest size. A coupling is the size of eQVzz/h, for the isotope's tabulated quadrupole moment Q (Stone, IAEA, INDC(NDS)-0833, 2021). A site's number counts its element's sites in the structure's order.", "The remaining notes are on the crystal's structure and ground state.", "r²SCAN+rVV10 can give a metal moments that are too large, or that the real one lacks, and can choose the wrong order."], "caution": "Some of these results are doubtful; see the notes after them.", "structure": {"cell": {"a": 4.209, "c": 10.354}, "sites": [["La", "1a", 0, 0, 0], ["La", "2d", "1/3", "2/3", 0.3265], ["P", "2d", "1/3", "2/3", 0.8272]], "relaxed_in": "r²SCAN+rVV10", "starting_structure": "a calculated one from the Open Quantum Materials Database"}, "values": {"sites": {"La1": {"Vzz_1e21_V_per_m2": -0.82, "asymmetry": 0.0, "Vzz_axis": "along c", "isotope": "139La", "quadrupole_coupling_size_MHz": 4.1, "highest_NQR_line_MHz": 0.879}, "La2": {"Vzz_1e21_V_per_m2": -2.82, "asymmetry": 0.0, "Vzz_axis": "along c", "isotope": "139La", "quadrupole_coupling_size_MHz": 14.1, "highest_NQR_line_MHz": 3.01}, "P": {"Vzz_1e21_V_per_m2": 0.79, "asymmetry": 0.0}}}, "ground_state": {"method": "r²SCAN+rVV10", "program": "dft", "energy_above_hull_meV_per_atom": 47, "magnetic_order": "ferromagnetic"}, "notes_on_the_results": {"notes": ["At P, a coarser mesh of k-points may change the gradient by up to a quarter, or by 0.04 × 10²¹ V/m² where it is small.", "The gradients are those of the magnetic state, whose order, uneven filling of the orbitals or slight distortion can give a site a gradient or an asymmetry that the structure's symmetry forbids. Where it makes a site's atoms differ, the largest is given. Vzz runs from −2.82 to −1.26 at La2 and from +0.63 to +0.79 at P. An NQR line leaves out the hyperfine field of that order, which would split it."]}, "run_times": {"this_property": ["r²SCAN+rVV10 single point with electric field gradients (5 atoms, 2,904 k-points, spin-polarised): 5.6 min on 4 vCPUs (Intel Xeon).", "r²SCAN+rVV10 single point with electric field gradients on a coarser k-mesh as a check (5 atoms, 1,125 k-points, spin-polarised): 1.8 min on 4 vCPUs (Intel Xeon).", "Together these used 29 vCPU-minutes."]}}